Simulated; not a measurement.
{"formula": "Nb3V3Sb2", "space_group": "Pmm2", "property": "orbital make-up of the electronic states", "method": {"name": "r²SCAN, with Löwdin's projections of the states", "program": "our DFT code", "known_error": "In our tests on 61 crystals, our DFT code and VASP agreed within 0.05 eV on a centre and 1 point on a share nine times in ten, but another choice of orbitals often changes a share by 10 to 60% of itself, and typically moves a centre by 0.1 eV, or by 0.3 for an early metal's d and 0.7 for a metal's p."}, "notes": ["Our DFT code projects the states on free atoms' orbitals, made orthogonal by Löwdin's method, and our own script averages over energy, so counts and shares are approximate.", "A shell's centre is the mean energy of the middle 80% of its filled states, over all its element's atoms, and its marks are the means around their 10% and 90% points. Its count includes its share of the bonds, so a formally empty shell has one too.", "Energies are from the Fermi level, and states are counted down to −17 eV. A shell may have gaps between its marks, so its centre is a mean and needn't be a level. Weight in a distant band can pull a mark far out, and the centre too.", "Densities of states are of both spins, and are converged to about 5%, except beside narrow peaks and in dips. Those at the Fermi level are averaged over about 0.1 eV, so beside a steep edge they take in its tail.", "The rest of the states lies in shells that aren't named, such as most elements' outer s, or in no orbital, as between the atoms. Most metals' empty p shells aren't projected on, so their neighbours' counts and shares take in part of that weight.", "These states are calculated without spin–orbit coupling, which would split Sb 5p."], "structure": {"cell": {"a": 5.09, "b": 5.163, "c": 5.097}, "sites": [["Nb", "1a", 0, 0, 0], ["Nb", "2h", 0.5, 0.2504, 0.2468], ["V", "1a", 0, 0, 0.4985], ["V", "2f", 0.2536, 0.5, 0.7567], ["Sb", "1b", 0, 0.5, 0.2635], ["Sb", "1c", 0.5, 0, 0.7424]], "relaxed_in": "r²SCAN", "starting_structure": "a calculated one from the Open Quantum Materials Database"}, "values": {"filled_shells": {"Nb 4d": {"electrons_per_atom": 4.5, "centre_eV": -2.1, "lower_mark_eV": -5.1, "upper_mark_eV": -0.5}, "V 3d": {"electrons_per_atom": 4.0, "centre_eV": -1.28, "lower_mark_eV": -3.5, "upper_mark_eV": -0.3}, "Sb 5s": {"electrons_per_atom": 1.4, "centre_eV": -10.73, "lower_mark_eV": -11.2, "upper_mark_eV": -8.4}, "Sb 5p": {"electrons_per_atom": 3.5, "centre_eV": -4.31, "lower_mark_eV": -5.7, "upper_mark_eV": -1.9}}, "states_at_the_fermi_level_per_eV_per_atom": 0.37, "mean_states_per_eV_per_atom_in_ranges_from_the_fermi_level": {"−1.5 to 0 eV": 1.18, "−0.3 to 0 eV": 0.98, "0 to 0.3 eV": 0.32, "0 to 1.5 eV": 0.63}, "shares_at_the_fermi_level_percent": {"V 3d": 60, "Nb 4d": 33, "Sb 5p": 2, "the rest": 5}, "states_at_the_fermi_level_per_eV_per_atom_of_its_element": {"Nb 4d": 0.32, "V 3d": 0.6, "Sb 5s": 0.003, "Sb 5p": 0.025}}, "ground_state": {"method": "r²SCAN", "program": "our DFT code", "energy_above_hull_meV_per_atom": 68, "magnetic_order": "none"}, "notes_on_the_results": {"notes": ["Within 1.5 eV of the Fermi level the density of states, per eV and atom and averaged over about 0.1 eV, is highest (1.55) at −0.35 eV. It stays above half of that from −2.38 to −0.12 eV, which reaches beyond those 1.5 eV. Within 1.5 eV of the Fermi level it is lowest (0.29) at +0.10 eV."]}, "run_times": {"this_property": ["Our DFT code, r²SCAN single point with density of states (8 atoms, 7×7×7 k-mesh, 13×13×13 k-mesh for the density of states): 50 s on 16 vCPUs (Intel Xeon)."]}}